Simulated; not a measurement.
{"formula": "BiGa2OF7", "space_group": "Imm2", "property": "Seebeck coefficient against doping and temperature", "of": {"carriers": "holes"}, "method": {"name": "Boltzmann equation at a constant relaxation time, on r²SCAN's bands with spin–orbit coupling", "program": "The DFT code and BoltzTraP2 26.3.1", "known_error": "In our only tests with gaps over 1 eV in r²SCAN, on three oxides and TiCoSb, whose gaps reach 2.2 eV, it fell short of all 14 measured coefficients, typically by a third."}, "notes": ["BoltzTraP2 interpolated the bands from 438 k-points that symmetry leaves distinct, and misses further points near the edges by about 1 meV.", "Each mass is that of one parabolic band with as many holes and the same conductivity or Seebeck coefficient.", "The values without an axis are for grains of all orientations side by side.", "While one sign of carrier conducts, the coefficient depends on how the relaxation time changes with energy, and not on its length. The second set of values has scattering in proportion to the density of states, which in doped crystals missed measurements by more, nearly always falling short, and sometimes had the wrong sign.", "Doping only moves the Fermi level in the static crystal's bands, which is crude at 10²¹ per cm³. Phonon drag and polarons are left out, and whether the crystal can be so doped or so heated isn't calculated.", "The remaining notes are on the crystal's structure and ground state.", "With spin–orbit coupling a gap in r²SCAN is usually too narrow, so it needn't be nearer the real one than the gap without."], "caution": "Some of these results are doubtful; see the notes after them.", "structure": {"cell": {"a": 5.9, "b": 7.218, "c": 7.317}, "sites": [["Bi", "2a", 0, 0, 0], ["Ga", "4c", 0.2466, 0, 0.4572], ["O", "2a", 0, 0, 0.2912], ["F", "2a", 0, 0, 0.6398], ["F", "2b", 0, 0.5, 0.1263], ["F", "2b", 0, 0.5, 0.7893], ["F", "8e", 0.2498, 0.2396, 0.9799]], "relaxed_in": "r²SCAN", "starting_structure": "a calculated one, made by putting other elements into a structure from the Materials Project or the Crystallography Open Database and relaxing it with the learned potential PET-OMat"}, "values": {"net_doping_per_cm3": [1e+18, 1e+19, 1e+20, 1e+21], "seebeck_coefficient_microvolt_per_K": {"300 K": [753, 555, 357, 158], "600 K": [795, 597, 398, 196], "900 K": [811, 613, 414, 211]}, "seebeck_coefficient_with_scattering_by_density_of_states_microvolt_per_K": {"300 K": [747, 549, 352, 164], "600 K": [810, 612, 413, 215], "900 K": [827, 629, 430, 229]}, "seebeck_coefficient_by_axis_microvolt_per_K": {"a": {"300 K": [764, 565, 367, 171], "600 K": [815, 616, 418, 218], "900 K": [836, 638, 439, 238]}, "b": {"300 K": [758, 560, 361, 162], "600 K": [798, 599, 400, 198], "900 K": [812, 614, 415, 212]}, "c": {"300 K": [751, 552, 354, 155], "600 K": [791, 593, 394, 192], "900 K": [806, 607, 408, 206]}}, "conductivity_over_relaxation_time_1e18_per_ohm_m_s": {"300 K": [0.013, 0.13, 1.3, 13], "600 K": [0.012, 0.12, 1.2, 11], "900 K": [0.01, 0.1, 1.0, 9.9]}, "conductivity_over_relaxation_time_by_axis_1e18_per_ohm_m_s": {"a": {"300 K": [0.0045, 0.045, 0.45, 4.5], "600 K": [0.0045, 0.045, 0.45, 4.5], "900 K": [0.0044, 0.044, 0.44, 4.4]}, "b": {"300 K": [0.0059, 0.059, 0.59, 5.8], "600 K": [0.0053, 0.053, 0.53, 5.2], "900 K": [0.0048, 0.048, 0.48, 4.6]}, "c": {"300 K": [0.029, 0.29, 2.9, 28], "600 K": [0.025, 0.25, 2.5, 24], "900 K": [0.022, 0.22, 2.2, 21]}}, "fermi_level_below_the_valence_band_top_eV": {"300 K": [-0.17, -0.11, -0.05, 0.02], "600 K": [-0.38, -0.26, -0.14, -0.01], "900 K": [-0.61, -0.43, -0.25, -0.05]}, "conductivity_mass_in_electron_masses": {"300 K": [2.1, 2.1, 2.1, 2.2], "600 K": [2.4, 2.4, 2.4, 2.5], "900 K": [2.7, 2.7, 2.7, 2.8]}, "seebeck_mass_in_electron_masses": {"300 K": [7.5, 7.5, 7.4, 6.6], "600 K": [5.2, 5.2, 5.1, 4.7], "900 K": [3.9, 3.9, 3.9, 3.5]}, "highest_power_factor_over_relaxation_time_1e10_W_per_m_K2_s": {"300 K": 32, "600 K": 43, "900 K": 44}, "doping_at_that_power_factor_per_cm3": {"300 K": 8e+20, "600 K": 1e+21, "900 K": 1e+21}, "seebeck_coefficient_at_that_power_factor_microvolt_per_K": {"300 K": 178, "600 K": 196, "900 K": 211}, "gap_of_these_bands_eV": 4.38}, "ground_state": {"method": "r²SCAN", "program": "dft", "energy_above_hull_meV_per_atom": 66, "magnetic_order": "none"}, "notes_on_the_results": {"notes": ["The bands have a gap of 4.38 eV, against a gap of 5.09 eV without spin–orbit coupling.", "Within 0.3 eV of their top, the valence bands have maxima at the zone-boundary point k = (0.5, 0, 0.5) (one valley). Here k is in the reciprocal axes of the conventional cell. Valleys with a barrier of under 15 meV between them count as one.", "The highest power factor is sought among the dopings of 10¹⁷ to 10²¹ per cm³ that give the coefficient the carriers' own sign, and leave the Fermi level within 0.5 eV of the gap. At 600 and 900 K it is still rising at one of those limits.", "The remaining notes are on the crystal's structure and ground state.", "Without spin–orbit coupling, a wide gap in r²SCAN of an oxide of Bi is typically within about 10% of the measured edge of absorption."]}, "run_times": {"this_property": ["r²SCAN+SOC single point with band energies, 3 runs (11 atoms, 4×4×4 k-mesh): from 16 s (bands at 51 k-points) to 1.7 min (bands at 225 k-points) on 16 vCPUs, summing to 2.4 min.", "BoltzTraP2, band interpolation and Boltzmann transport (11 atoms, 6 bands, 438 irreducible k-points): 6 s on 4 vCPUs (AMD EPYC).", "BoltzTraP2, band interpolation and search for valleys (11 atoms, 6 bands, 438 irreducible k-points): 4 s on 4 vCPUs (AMD EPYC).", "Together these used 39 vCPU-minutes."]}}